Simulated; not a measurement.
{"material": "amorphous Hf₆₈Lu₃₂ oxynitride with 50% N", "nominal_atomic_percent": {"Hf": 27.51, "Lu": 12.94, "N": 29.77, "O": 29.77}, "how_its_cells_were_made": "The learned potential PET-MAD-S 1.6 cooled 6 melts of about 100 atoms (starting temperature 4300 to 4500 K) at 96 to 890 K/ps, with its pressure corrected to DFT's, to 45% of their starting temperature, and then to 300 K in a few ps. VASP, in r²SCAN+rVV10 without spin, then relaxed each glass's atoms and volume at 0 K. Springs kept the hot anions from pairing. So fast a quench leaves more disorder than a real glass has, and the composition may really crystallise or unmix.", "cells": 6, "density": {"method": "The volume that VASP's r²SCAN+rVV10 gave after the learned potential's quench.", "known_error": "It was 4% from the measured density (root mean square) in 45 oxide glasses and dense films.", "g_per_cm3": 9.76}, "thermal_conductivity": {"method": "Calculated by the harmonic theory of Allen and Feldman, in r²SCAN+rVV10 without spin, by our plane-wave PAW DFT code. That relaxed each cell's atoms again at its volume, to 0.003 eV/Å, and found its force constants by perturbation theory, at 500 eV and Γ. They were interpolated to 4×4×4 wavevectors, with the long-ranged forces of the Born charges. A mode's diffusivity sums its couplings to the others by the heat flux, and we gave that sum's delta function a Gaussian's standard deviation of 1 to 1.1 meV, which is four spacings of the lower half of the modes. The modes have Bose–Einstein statistics, and the structure is frozen at every temperature. Anharmonicity, the long free paths of sound waves, any electrons' heat and a film's interfaces are left out.", "known_error": "It usually reads low, and it failed its check on films. For about 55 bulk oxide glasses at room temperature, it gave a median 0.8 of the measured value, and 0.65 to 1.1 for eight in ten. About a quarter of those were measured as diffusivities, which we multiplied by our own heat capacities. For 19 oxide and nitride films the median was 0.8 too, but that range was 0.5 to 1.6, and it predicted the changes between one laboratory's films no better than assuming none. In–Zn and In–Ga–Zn oxides read 0.45 to 0.75, and no oxide of Hf or Zr could be checked. Other temperatures are nearly unchecked, and the cold values can be much lower still, as Si₃N₄'s was at 100 K.", "numerical_tests": "In tests on three to fourteen oxide cells each, other k-points, a higher cutoff or HSE06 moved the value at 300 K by under 2%. Twice the atoms moved Al₂O₃'s by 2%, and SiO₂'s by −1 ± 8%. VASP's force constants, with our own sum, agreed within 3% in two cells.", "at_300_k_w_per_m_k": 0.737, "its_standard_error_over_the_cells": 0.01, "by_cell_at_300_k_w_per_m_k": {"1": 0.75, "2": 0.706, "3": 0.781, "4": 0.743, "5": 0.74, "6": 0.704}, "thermal_diffusivity_at_300_k_mm2_per_s": 0.317, "by_temperature_w_per_m_k": {"100 K": 0.393, "150 K": 0.518, "200 K": 0.615, "250 K": 0.686, "300 K": 0.737, "400 K": 0.802, "500 K": 0.838, "600 K": 0.859}}, "minimum_thermal_conductivity": {"method": "Cahill and Pohl's formula, for comparison, with the speeds of sound from Voigt's averages of VASP's r²SCAN+rVV10 elastic constants. For those a learned potential proposed how the ions follow a strain.", "known_error": "For about 75 oxides and nitrides, the value at 300 K was a median 1.0 times the measured one, and 0.7 to 1.6 for eight in ten. Such cells' Young's moduli average about a fifth under the measured ones, so the speeds are probably a tenth low.", "longitudinal_and_transverse_speeds_km_per_s": [4.5, 2.38], "at_300_k_w_per_m_k": 0.82, "at_high_temperature_w_per_m_k": 0.9}, "thermodynamics": {"method": "Our harmonic sums over the same r²SCAN+rVV10 modes of our DFT code, at constant volume.", "known_error": "They weren't checked against measurements. They leave out anharmonicity, expansion, the glass transition and the configurational entropy.", "heat_capacity_j_per_g_k": {"100 K": 0.111, "150 K": 0.156, "200 K": 0.192, "250 K": 0.219, "300 K": 0.239, "400 K": 0.264, "500 K": 0.278, "600 K": 0.287}, "vibrational_entropy_at_300_k_j_per_k_and_mole_of_atoms": 22.2, "zero_point_energy_mev_per_atom": 64.2}, "vibrations": {"method": "Our sums over the same harmonic r²SCAN+rVV10 modes and Allen–Feldman diffusivities of our DFT code, with the cells pooled. A participation ratio is 1 where all atoms share a mode's energy equally.", "known_error": "They weren't checked against measurements. In four cells of various glasses, VASP's wavenumbers agreed within about 5 cm⁻¹ (root mean square). So small a cell describes the lowest band poorly, and overstates a localised mode's participation ratio.", "columns": ["per cent of the modes", "their mean diffusivity in mm²/s", "per cent of the conductivity at 300 K", "their mean participation ratio at Γ", "per cent of the infrared intensity at Γ, by the Born charges of every cell"], "by_wavenumber_per_cm": {"0 to 50": [2.4, 0.715, 7.0, 0.2, 0.1], "50 to 100": [10.7, 0.431, 18.6, 0.26, 0.8], "100 to 150": [12.9, 0.36, 18.4, 0.28, 1.3], "150 to 200": [10.1, 0.297, 11.6, 0.3, 2.2], "200 to 250": [7.2, 0.181, 4.9, 0.27, 4.7], "250 to 300": [4.5, 0.18, 2.9, 0.21, 8.1], "300 to 350": [5.3, 0.273, 4.9, 0.25, 15.8], "350 to 400": [6.2, 0.302, 5.9, 0.25, 14.2], "400 to 450": [6.6, 0.31, 6.0, 0.28, 14.1], "450 to 500": [6.9, 0.3, 5.6, 0.28, 10.5], "500 to 550": [6.4, 0.292, 4.6, 0.27, 8.6], "550 to 600": [5.6, 0.283, 3.6, 0.26, 7.5], "600 to 650": [4.3, 0.282, 2.5, 0.24, 4.3], "650 to 700": [3.5, 0.279, 1.8, 0.21, 2.6], "700 to 750": [3.0, 0.229, 1.1, 0.16, 1.8], "750 to 800": [2.6, 0.126, 0.5, 0.11, 1.5], "800 to 850": [1.2, 0.058, 0.1, 0.04, 1.1], "850 to 900": [0.4, 0.047, 0.0, 0.02, 0.6]}}, "dielectric_response": {"method": "Perturbation theory in r²SCAN+rVV10 by our DFT code, on a shifted 2×2×2 mesh, with the ions' part from the harmonic modes at Γ. One soft mode can dominate that part in a cell, so these are medians over every cell.", "known_error": "These weren't themselves checked against measurements. In 356 oxide cells both constants were a median 2% above those of a method in VASP, whose static constant erred by about 25% against measured oxides. That one was 1.6 to 1.8 times too high for five of nine films with much La or Zr, and only 0.4 to 0.6 of the four highest measured constants, those of Nb₂O₅, SrTa₂O₆, LaLuO₃ and a bismuth borate.", "electronic_dielectric_constant": 5.68, "static_dielectric_constant": 21.2, "mean_born_charges_e": {"Hf": 4.64, "Lu": 3.67, "N": -3.23, "O": -2.64}}, "notes_on_the_results": {"remarks": ["1 of the 6 melts showed Bragg peaks at first, and ended amorphous only when cooled again, faster."]}, "run_times": ["r²SCAN+rVV10 relaxation, perturbation theory with a field and Allen–Feldman sums in our DFT code, 6 runs (99 to 104 atoms): 1,085 to 1,216 s each on 16 vCPUs (AMD EPYC)."]}